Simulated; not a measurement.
{"formula": "K3ReCl7", "space_group": "Cm", "property": "band gap", "method": {"name": "HSE06, without phonons or spin–orbit coupling", "program": "dft", "known_error": "In our one test on a magnet of a 4d or 5d metal HSE06's gap was about 2 eV wider than the measured one, and in 44 magnetic insulators of 3d metals it missed by 0.7 eV on average."}, "notes": ["Whether the gap is direct is judged in the zone of the magnetic cell, which is twice as large as the crystal's primitive cell and folds its bands.", "Excitations within a partly filled d shell can absorb light far below this gap.", "Spin–orbit coupling, which is left out, may change this gap.", "The remaining notes are on the crystal's structure and ground state.", "The magnetic orders were compared without spin–orbit coupling, which is strong on Re, and can change which is lowest.", "r²SCAN+rVV10 can choose the wrong magnetic order, or give one to a crystal that really has none."], "caution": "The crystal's structure or ground state is in some doubt; see the notes after the results.", "structure": {"cell": {"a": 8.729, "b": 9.341, "c": 8.062, "beta": 107.21}, "sites": [["K", "2a", 0, 0, 0], ["K", "4b", 0.0628, 0.2691, 0.5498], ["Re", "2a", 0.4825, 0, 0.0604], ["Cl", "2a", 0.3525, 0, 0.2857], ["Cl", "2a", 0.6137, 0, 0.8444], ["Cl", "2a", 0.8825, 0, 0.6059], ["Cl", "4b", 0.1546, 0.3183, 0.2106], ["Cl", "4b", 0.3072, 0.1768, 0.9004]], "relaxed_in": "r²SCAN+rVV10", "starting_structure": "a calculated one from the Alexandria database"}, "values": {"band_gap_eV": 3.12, "gap_type": "indirect, but nearly direct", "least_direct_gap_eV": 3.13, "band_gap_with_spin_orbit_eV": null}, "ground_state": {"method": "r²SCAN+rVV10", "program": "dft", "energy_above_hull_meV_per_atom": 83, "band_gap_eV": 2.04, "band_gap_with_spin_orbit_eV": 1.78, "magnetic_order": "antiferromagnetic"}, "notes_on_the_results": {"notes": ["HSE06 with spin–orbit coupling isn't set up here for magnets. The change that the coupling makes in r²SCAN+rVV10 would leave a gap of 2.86 eV, but what it does to this partly filled shell there needn't hold in HSE06.", "The remaining notes are on the crystal's structure and ground state.", "The crystal's relaxation moved far from the starting structure."]}, "run_times": {"this_property": ["HSE06 single point with band energies (22 atoms, 18 k-points, bands at 5 k-points, spin-polarised): 96 s on 32 vCPUs (Intel Xeon)."]}}